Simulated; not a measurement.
{"formula": "Li2Te2O5", "space_group": "Pccn", "property": "electric field gradients and quadrupole couplings", "method": {"name": "r²SCAN", "program": "dft", "known_error": "In our tests on 74 crystals, 83 quadrupole couplings of various elements lay typically 10% from the measured ones, and within 25% four times in five, though small ones can be far off."}, "notes": ["The gradients are for atoms at rest. Vzz is the tensor's principal value of largest size. A coupling is the size of eQVzz/h, for the isotope's tabulated quadrupole moment Q (Stone, IAEA, INDC(NDS)-0833, 2021). A site's number counts its element's sites in the structure's order.", "Spin–orbit coupling is left out, which can move the gradients at and beside Te. In our tests it moved some heavy elements' by next to nothing, and Bi's in Bi₂Se₃ by over half.", "The remaining notes are on the crystal's structure and ground state.", "The gap in r²SCAN is typically 20 to 30% too narrow, by our tests."], "structure": {"cell": {"a": 8.33, "b": 24.13, "c": 5.164}, "sites": [["Li", "8e", 0.1531, 0.0814, 0.1385], ["Li", "8e", 0.1615, 0.1682, 0.8231], ["Te", "8e", 0.0596, 0.6945, 0.1688], ["Te", "8e", 0.069, 0.5563, 0.8569], ["O", "8e", 0.006, 0.5341, 0.1946], ["O", "8e", 0.0321, 0.2217, 0.6369], ["O", "8e", 0.1204, 0.1607, 0.1929], ["O", "8e", 0.1269, 0.0824, 0.7637], ["O", "8e", 0.1436, 0.6284, 0.9932]], "relaxed_in": "r²SCAN", "starting_structure": "a measured one from the Crystallography Open Database"}, "values": {"sites": {"Li1": {"Vzz_1e21_V_per_m2": 0.067, "asymmetry": 0.5, "Vzz_axis": "at 69° to its shortest bond (to O)", "isotope": "7Li", "quadrupole_coupling_size_MHz": 0.065, "highest_NQR_line_MHz": 0.034}, "Li2": {"Vzz_1e21_V_per_m2": 0.139, "asymmetry": 0.16, "Vzz_axis": "at 85° to its shortest bond (to O)", "isotope": "7Li", "quadrupole_coupling_size_MHz": 0.135, "highest_NQR_line_MHz": 0.068}, "Te1": {"Vzz_1e21_V_per_m2": -50.6, "asymmetry": 0.54}, "Te2": {"Vzz_1e21_V_per_m2": -51.6, "asymmetry": 0.48}, "O1": {"Vzz_1e21_V_per_m2": 10.7, "asymmetry": 0.3, "isotope": "17O", "quadrupole_coupling_size_MHz": 6.64, "highest_NQR_line_MHz": 1.96}, "O2": {"Vzz_1e21_V_per_m2": 11.5, "asymmetry": 0.38, "isotope": "17O", "quadrupole_coupling_size_MHz": 7.12, "highest_NQR_line_MHz": 2.08}, "O3": {"Vzz_1e21_V_per_m2": 12.0, "asymmetry": 0.13, "isotope": "17O", "quadrupole_coupling_size_MHz": 7.41, "highest_NQR_line_MHz": 2.21}, "O4": {"Vzz_1e21_V_per_m2": 11.5, "asymmetry": 0.03, "isotope": "17O", "quadrupole_coupling_size_MHz": 7.15, "highest_NQR_line_MHz": 2.14}, "O5": {"Vzz_1e21_V_per_m2": 12.0, "asymmetry": 0.32, "isotope": "17O", "quadrupole_coupling_size_MHz": 7.4, "highest_NQR_line_MHz": 2.18}}}, "ground_state": {"method": "r²SCAN", "program": "dft", "energy_above_hull_meV_per_atom": 0, "magnetic_order": "none"}, "run_times": {"this_property": ["r²SCAN single point with electric field gradients (72 atoms, 48 k-points): 50 s on 16 vCPUs (Intel Xeon)."]}}